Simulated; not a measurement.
{"formula": "HoBi2O4I", "space_group": "P4/mmm", "property": "elastic stiffness", "method": {"name": "r²SCAN, from the stresses under strains of about 1% with the atoms relaxed, at 0 K", "program": "our DFT code", "known_error": "In our tests of r²SCAN on semiconductors and insulators without moments, the bulk modulus was typically 6% from the measured one (167 crystals), and the shear modulus 4%, mostly too high (57)."}, "notes": ["The constants are the independent ones, in Voigt's notation, with x along a and y in the plane of a and b.", "The first three moduli are a polycrystal's, as Hill's means of Reuss's and Voigt's bounds, and they give the sound speeds and the Debye temperature. The hydrostatic bulk modulus is a single crystal's, in the limit of zero pressure. The minimum conductivity is Cahill's estimate of what vibrations alone would carry in the same solid fully disordered, at high temperature, and isn't the crystal's.", "An elastically stable crystal can still have unstable vibrations.", "With 4f held in the core, any softening from those electrons' order or their response to a strain is left out. In our tests on 19 such crystals of trivalent lanthanides, eight of them elements, the bulk modulus was typically 4% from the measured one.", "The values leave out spin–orbit coupling.", "The remaining notes are on the crystal's structure and ground state.", "Ho is calculated as trivalent, with its 4f electrons held in the core, so their moment and levels are left out. Its PAW file is pslibrary's, regenerated with an added f projector that was set by agreement with VASP.", "The gap in r²SCAN is typically 20 to 30% too narrow, by our tests.", "With spin–orbit coupling a gap in r²SCAN is usually too narrow, so it needn't be nearer the real one than the gap without.", "The ground state's values with spin–orbit coupling are our DFT code's without it, plus the changes that VASP finds in r²SCAN, since our DFT code can't add it with our PAW files that hold 4f electrons in the core."], "caution": "The crystal's structure or ground state is in some doubt; see the notes after the results.", "values": {"bulk_modulus_GPa": 74.3, "shear_modulus_GPa": 42.5, "young_modulus_GPa": 107, "poisson_ratio": 0.26, "elastically_stable": true, "elastic_constants_GPa": {"C11": 171, "C12": 84.7, "C13": 33.8, "C33": 85.8, "C44": 28.6, "C66": 83.9}, "density_g_per_cm3": 8.75, "hydrostatic_bulk_modulus_GPa": 67.3, "bulk_modulus_bounds_GPa": [67.3, 81.3], "shear_modulus_bounds_GPa": [38.4, 46.5], "universal_anisotropy_index": 1.3, "bulk_over_shear_modulus": 1.75, "young_moduli_along_x_y_z_GPa": [125, 125, 76.9], "linear_compressibilities_along_x_y_z_per_TPa": [2.65, 2.65, 9.57], "longitudinal_sound_speed_km_per_s": 3.87, "transverse_sound_speed_km_per_s": 2.2, "mean_sound_speed_km_per_s": 2.45, "debye_temperature_K": 276, "minimum_lattice_thermal_conductivity_W_per_m_K": 0.66}, "structure": {"cell": {"a": 3.898, "c": 9.672}, "sites": [["Ho", "1a", 0, 0, 0], ["Bi", "2h", 0.5, 0.5, 0.2537], ["O", "4i", 0, 0.5, 0.1404], ["I", "1b", 0, 0, 0.5]], "relaxed_in": "r²SCAN", "starting_structure": "a measured one from the Crystallography Open Database"}, "ground_state": {"method": "r²SCAN", "program": "our DFT code", "energy_above_hull_meV_per_atom": 0, "magnetic_order_without_4f_moments": "none"}, "notes_on_the_results": {"notes": ["The remaining notes are on the crystal's structure and ground state.", "The ground state's band edges weren't searched for again with spin–orbit coupling, so its gap with that may be too wide."]}, "run_times": {"this_property": ["Our DFT code, r²SCAN relaxation in a fixed cell for the elastic constants, 2 runs (8 atoms, 128 k-points, 5 steps): 10 to 11 s each on 16 vCPUs (AMD EPYC).", "Our DFT code, r²SCAN relaxation in a fixed cell for the elastic constants, 3 runs (8 atoms, 128 k-points): from 10 s (1 step) to 19 s (4 steps) on 4 vCPUs (AMD EPYC), summing to 47 s.", "Together these used 8.7 vCPU-minutes."]}}